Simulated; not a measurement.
{"material": "amorphous SiO₂/largely crystalline HfO₂ with an oxide layer of 50% B and 50% Y", "family": "dipole layers between amorphous silica and largely crystalline hafnia", "design": {"dopant": "B", "codopant": "Y", "share": 50}, "added_cations_1e14_per_cm2": {"B": 3.63, "Y": 3.63}, "method": "Learned potentials made this structure. NEP89 quenched the two films, and PET-MAD relaxed them, and then, with every mass set to 25 u, melted the middle of the stack at 5000 K, held it at 3200 K for 4.5 ps, cooled it to 1400 K in 9 ps and then to 100 K, and relaxed it. r²SCAN at 500 eV (PAW, Γ point, dipole correction) then relaxed it for up to 12 steps, towards 0.12 eV/Å. Atoms tagged 0 stayed where the potentials put them, and those tagged 2 moved as one body. The undoped stacks' and crystalline oxides' values were calculated beforehand in the DFT code, with the same PAW files. A threshold shift is the vacuum step of a blank, which is the same stack with a layer of HfO₂, less this stack's.", "check_against_measurements": "This method missed its check: for six elements, differences between mean shifts were 0.32 V off, where 0.25 was allowed and predicting no change gives 0.44. That supports a large change's direction, and not its size. The other quantities are unchecked. No measured shift was compared for B. Measured with Y alone, in other stacks: −0.14 V for 0.1 nm of its oxide, and −0.22 V for 0.7 nm (Zheng et al., IEEE Transactions on Electron Devices, 2022).", "limits": "There is no silicon channel, gate metal or fixed charge, and the layer was put at the interface by hand. The potentials have no explicit long-range electrostatics. PET-MAD's energies favour large dipoles more than r²SCAN's do, so it probably exaggerates differences between layers. The slab's free faces can set its gap. The melt's height is fixed by an assumed volume for each oxide, which the added thickness mostly repeats.", "note": "This is one small glass. Its step scatters from glass to glass by 0.6 to 1.2 V, depending on the layer, so only the mean of many is a prediction. A state's shares are as the DFT code divides it among the atoms, and another division would give other shares.", "zero_of_the_shifts": "The blank only adds HfO₂ to HfO₂, which should shift nothing, yet its vacuum step lies 0.26 ± 0.05 V from that of the stack with no layer, for an unknown cause. So the zero of these shifts is unsure by about that much, and those from the blank were mostly more negative than the measured ones. This layer's mean shift is negative from the blank and positive from the stack with no layer, so the calculation doesn't show which way it moves a threshold.", "threshold_shift_of_all_cells_V": {"mean": -0.194, "standard_error": 0.08, "cells": 128, "mean_from_the_stack_with_no_layer": 0.071}, "r2SCAN": {"vacuum_step_hafnia_less_silica_eV": -1.325, "slab_gap_eV": 4.133, "highest_filled_state_shares": {"Si": 0.0, "O": 0.94, "Hf": 0.0, "Y": 0.03, "B": 0.02}, "lowest_empty_state_shares": {"Si": 0.0, "O": 0.4, "Hf": 0.6, "Y": 0.0, "B": 0.0}, "threshold_shift_V": -0.291, "largest_force_left_eV_per_angstrom": 0.826, "dopants": {"B": {"effective_coordination_number": 2.98, "oxygen_bond_angstrom": 1.368, "share_of_its_oxygens_on_Si": 0.42, "share_of_its_oxygens_on_Hf": 0.5}, "Y": {"effective_coordination_number": 4.08, "oxygen_bond_angstrom": 2.194, "share_of_its_oxygens_on_Si": 0.47, "share_of_its_oxygens_on_Hf": 0.53}}, "Si_O_Si_bridges": 41, "oxygens_on_one_Si": 14, "O_O_bonds": 0}, "structure_from_the_learned_potentials": {"cell_angstrom": [10.5, 10.5, 29.0], "elements": "Si O Si O O O O O O Si O O O O Si Si O Si O Si O O O O Si O Si Si O O Si O O Si Si Si O O O Si O Si O O O Si Si Si Si O O O O O O O O O O O Si Si O O Si O O Si O O O O Hf O O O O O O O O O O O Hf Hf Hf O Hf O O O O O Hf Hf O O Hf O Hf O O O Hf O O O O Hf Hf O O Hf O O O O Hf Hf O O Hf Hf O O Hf O O Hf O O O Hf Hf O O O Hf O Hf O Hf O Y O B O O O O B Y O O B O O Y O Y O O B", "tags": "11101010110010101110000110000110000010011010110111100110111000100001110011112122211211121222111221212222121122212221211121121112211112211221222211111111111111111111", "positions_angstrom": [[4.98, 9.942, 14.611], [10.422, 1.175, 10.575], [4.671, 9.992, 11.666], [9.895, 1.526, 6.257], [5.034, 6.43, 13.255], [2.95, 8.216, 5.534], [6.37, 9.09, 14.642], [3.954, 6.67, 8.959], [9.328, 3.185, 12.059], [9.829, 1.594, 12.054], [7.539, 0.433, 5.488], [5.524, 9.154, 5.459], [3.624, 0.526, 11.026], [8.316, 4.594, 7.9], [7.552, 10.065, 11.641], [4.426, 3.384, 8.782], [3.239, 2.515, 12.662], [7.171, 4.78, 9.077], [2.022, 2.519, 10.414], [0.412, 2.685, 6.799], [1.203, 8.597, 7.446], [1.874, 0.763, 8.424], [1.94, 2.366, 6.383], [6.973, 6.258, 9.648], [7.791, 3.821, 12.016], [10.326, 4.081, 6.234], [7.068, 9.426, 5.93], [8.041, 10.284, 8.529], [0.317, 2.795, 8.428], [4.893, 8.733, 10.527], [3.402, 2.134, 11.132], [9.375, 7.399, 7.48], [2.1, 6.208, 7.029], [9.219, 7.242, 5.862], [4.06, 9.236, 6.189], [2.875, 1.327, 7.234], [0.172, 1.584, 13.418], [3.12, 4.274, 8.454], [8.546, 5.795, 5.537], [7.941, 5.718, 14.29], [6.086, 0.233, 11.857], [1.636, 7.568, 6.256], [1.41, 7.467, 14.335], [5.764, 4.244, 8.429], [7.458, 3.866, 10.434], [5.016, 5.423, 14.474], [8.265, 1.59, 6.365], [3.925, 8.283, 9.206], [1.324, 7.507, 10.413], [4.547, 2.958, 10.35], [7.751, 10.177, 10.055], [0.289, 7.352, 5.329], [3.415, 0.221, 6.19], [7.783, 5.439, 12.599], [2.477, 8.557, 9.878], [9.588, 9.929, 8.193], [6.886, 3.007, 13.029], [4.545, 3.903, 14.026], [8.653, 0.493, 12.417], [7.849, 1.303, 7.944], [10.303, 8.498, 8.243], [2.657, 5.803, 8.503], [1.563, 6.072, 9.665], [7.112, 9.356, 7.562], [8.732, 4.411, 6.356], [4.313, 8.902, 7.74], [8.168, 8.371, 5.328], [0.989, 1.742, 9.453], [4.262, 9.506, 13.164], [10.45, 8.101, 9.801], [4.19, 2.051, 7.88], [7.878, 3.098, 5.863], [4.517, 4.774, 17.836], [1.202, 2.754, 18.542], [9.365, 3.768, 19.029], [7.993, 8.351, 19.381], [0.82, 4.176, 23.671], [6.015, 0.674, 17.99], [4.321, 4.177, 23.671], [0.82, 9.426, 23.672], [9.572, 1.767, 21.662], [4.301, 0.557, 20.004], [5.224, 1.029, 14.696], [7.821, 9.424, 23.671], [4.244, 9.715, 18.111], [1.846, 2.052, 16.537], [5.979, 7.252, 19.452], [4.322, 9.425, 23.671], [2.542, 7.18, 19.497], [6.072, 9.742, 21.852], [6.069, 1.769, 21.662], [9.572, 9.742, 21.851], [7.825, 0.75, 19.944], [4.206, 5.85, 15.809], [0.58, 4.785, 18.047], [2.57, 8.275, 23.242], [4.318, 6.985, 23.609], [9.96, 6.356, 17.802], [9.572, 3.025, 23.244], [2.576, 2.865, 14.849], [4.322, 5.61, 22.141], [7.823, 4.176, 23.672], [7.824, 6.984, 23.612], [4.322, 1.735, 23.618], [7.629, 9.913, 18.111], [2.571, 4.494, 21.853], [2.502, 5.648, 17.891], [0.815, 0.64, 15.948], [9.572, 4.489, 21.849], [6.072, 3.025, 23.245], [9.572, 8.274, 23.242], [4.285, 8.402, 19.741], [0.821, 6.983, 23.615], [4.323, 0.363, 22.146], [2.565, 7.021, 21.658], [8.183, 9.202, 16.145], [0.822, 1.734, 23.617], [5.278, 3.359, 16.683], [9.738, 7.246, 19.556], [6.308, 2.678, 15.019], [2.573, 1.772, 21.663], [0.673, 3.75, 16.308], [9.689, 1.681, 19.41], [2.571, 3.027, 23.246], [0.838, 0.739, 20.05], [9.25, 0.632, 17.806], [2.635, 1.78, 19.594], [6.072, 4.493, 21.853], [6.072, 7.018, 21.66], [5.897, 1.954, 19.517], [8.026, 5.619, 19.939], [1.483, 5.379, 13.178], [4.313, 5.868, 19.941], [7.822, 0.36, 22.144], [0.821, 5.612, 22.142], [4.185, 3.126, 19.243], [7.072, 3.515, 19.299], [7.821, 1.734, 23.614], [0.823, 0.362, 22.145], [5.961, 8.654, 17.888], [7.824, 5.609, 22.142], [9.574, 7.018, 21.66], [6.071, 8.275, 23.241], [2.572, 9.746, 21.854], [9.393, 0.453, 15.177], [0.837, 5.696, 19.997], [7.442, 8.482, 15.212], [2.731, 8.387, 17.824], [8.022, 1.97, 15.499], [9.227, 4.95, 14.713], [3.023, 0.925, 17.791], [3.45, 3.095, 13.856], [6.343, 6.966, 11.539], [1.287, 7.446, 11.99], [7.874, 7.274, 14.724], [8.134, 4.344, 19.392], [6.578, 5.01, 14.914], [4.072, 9.413, 15.85], [0.392, 3.83, 14.066], [6.014, 5.961, 17.993], [2.81, 7.543, 15.859], [7.581, 8.555, 12.095], [0.844, 8.285, 19.705], [1.391, 6.73, 13.197]]}, "structure_after_r2SCAN": {"cell_angstrom": [10.5, 10.5, 29.0], "elements": "Si O Si O O O O O O Si O O O O Si Si O Si O Si O O O O Si O Si Si O O Si O O Si Si Si O O O Si O Si O O O Si Si Si Si O O O O O O O O O O O Si Si O O Si O O Si O O O O Hf O O O O O O O O O O O Hf Hf Hf O Hf O O O O O Hf Hf O O Hf O Hf O O O Hf O O O O Hf Hf O O Hf O O O O Hf Hf O O Hf Hf O O Hf O O Hf O O O Hf Hf O O O Hf O Hf O Hf O Y O B O O O O B Y O O B O O Y O Y O O B", "tags": "11101010110010101110000110000110000010011010110111100110111000100001110011112122211211121222111221212222121122212221211121121112211112211221222211111111111111111111", "positions_angstrom": [[5.277, 9.631, 14.412], [10.504, 0.987, 10.482], [4.807, 9.906, 11.608], [9.895, 1.526, 6.257], [5.23, 6.248, 13.364], [2.95, 8.216, 5.534], [6.697, 8.848, 14.317], [3.954, 6.67, 8.959], [9.566, 3.037, 11.847], [10.005, 1.447, 11.973], [7.539, 0.433, 5.488], [5.524, 9.154, 5.459], [3.781, 0.523, 11.08], [8.316, 4.594, 7.9], [7.725, 9.969, 11.61], [4.426, 3.384, 8.782], [3.188, 2.566, 12.632], [7.19, 4.7, 9.076], [2.041, 2.454, 10.414], [0.412, 2.685, 6.799], [1.203, 8.597, 7.446], [1.874, 0.763, 8.424], [1.94, 2.366, 6.383], [7.004, 6.137, 9.742], [8.009, 3.597, 11.837], [10.326, 4.081, 6.234], [7.068, 9.426, 5.93], [8.041, 10.284, 8.529], [0.317, 2.795, 8.428], [4.997, 8.722, 10.433], [3.434, 2.107, 11.124], [9.375, 7.399, 7.48], [2.1, 6.208, 7.029], [9.219, 7.242, 5.862], [4.06, 9.236, 6.189], [2.875, 1.327, 7.234], [0.446, 1.467, 13.26], [3.12, 4.274, 8.454], [8.546, 5.795, 5.537], [8.271, 5.407, 14.092], [6.242, 0.049, 11.943], [1.636, 7.568, 6.256], [1.448, 7.668, 14.287], [5.764, 4.244, 8.429], [7.556, 3.661, 10.296], [5.396, 5.07, 14.422], [8.265, 1.59, 6.365], [3.942, 8.269, 9.206], [1.314, 7.47, 10.434], [4.555, 2.964, 10.349], [7.755, 10.286, 10.05], [0.289, 7.352, 5.329], [3.415, 0.221, 6.19], [7.979, 5.182, 12.437], [2.523, 8.507, 9.98], [9.588, 9.929, 8.193], [7.207, 2.687, 12.849], [4.981, 3.608, 13.77], [8.86, 0.339, 12.402], [7.849, 1.303, 7.944], [10.303, 8.498, 8.243], [2.657, 5.803, 8.503], [1.556, 6.056, 9.653], [7.112, 9.356, 7.562], [8.732, 4.411, 6.356], [4.313, 8.902, 7.74], [8.168, 8.371, 5.328], [0.998, 1.718, 9.425], [4.415, 9.224, 13.035], [10.473, 8.105, 9.796], [4.19, 2.051, 7.88], [7.878, 3.098, 5.863], [4.915, 4.235, 17.632], [1.604, 2.142, 18.26], [9.779, 3.153, 18.739], [8.45, 7.77, 19.056], [1.271, 3.534, 23.339], [6.443, 0.105, 17.661], [4.772, 3.534, 23.339], [1.272, 8.783, 23.339], [10.024, 1.125, 21.33], [4.742, -0.072, 19.674], [5.456, 0.709, 14.538], [8.272, 8.782, 23.338], [4.656, 9.096, 17.806], [2.255, 1.528, 16.279], [6.449, 6.679, 19.134], [4.773, 8.782, 23.339], [2.971, 6.545, 19.153], [6.523, 9.1, 21.519], [6.521, 1.127, 21.33], [10.023, 9.099, 21.518], [8.283, 0.135, 19.6], [4.522, 5.341, 15.74], [0.948, 4.177, 17.777], [3.022, 7.632, 22.91], [4.769, 6.342, 23.277], [10.377, 5.766, 17.489], [10.023, 2.383, 22.912], [3.095, 2.738, 14.905], [4.773, 4.968, 21.809], [8.274, 3.533, 23.34], [8.275, 6.341, 23.28], [4.774, 1.093, 23.286], [8.058, 9.368, 17.814], [3.022, 3.852, 21.521], [2.877, 4.904, 17.717], [1.37, 0.137, 15.475], [10.023, 3.847, 21.517], [6.523, 2.382, 22.913], [10.023, 7.632, 22.91], [4.694, 7.768, 19.414], [1.272, 6.341, 23.283], [4.774, -0.28, 21.814], [3.017, 6.378, 21.326], [8.529, 8.838, 15.802], [1.273, 1.092, 23.285], [5.723, 2.845, 16.498], [10.183, 6.659, 19.24], [6.686, 2.271, 14.824], [3.024, 1.13, 21.331], [0.868, 3.094, 16.041], [10.154, 1.076, 19.093], [3.022, 2.384, 22.914], [1.281, 0.107, 19.726], [9.734, 0.07, 17.455], [3.075, 1.16, 19.279], [6.524, 3.85, 21.521], [6.523, 6.376, 21.327], [6.319, 1.363, 19.188], [8.465, 5.013, 19.618], [1.988, 5.494, 13.498], [4.766, 5.242, 19.63], [8.274, -0.282, 21.812], [1.272, 4.969, 21.81], [4.604, 2.503, 18.974], [7.484, 2.924, 18.978], [8.273, 1.091, 23.281], [1.274, -0.28, 21.813], [6.414, 8.105, 17.6], [8.275, 4.967, 21.81], [10.026, 6.375, 21.328], [6.522, 7.633, 22.909], [3.024, 9.104, 21.522], [9.835, 0.092, 14.981], [1.216, 5.091, 19.701], [7.75, 8.195, 14.876], [3.22, 7.673, 17.429], [8.366, 1.54, 15.306], [9.628, 4.733, 14.442], [3.409, 0.31, 17.487], [3.789, 2.942, 13.792], [6.542, 6.866, 11.638], [1.156, 7.249, 11.991], [8.092, 6.979, 14.362], [8.552, 3.74, 19.077], [6.968, 4.673, 14.792], [4.481, 8.954, 15.636], [0.858, 3.665, 13.906], [6.459, 5.408, 17.702], [3.189, 7.132, 15.368], [7.877, 8.432, 11.872], [1.309, 7.676, 19.354], [1.484, 6.784, 13.27]]}, "run_times": ["melt and quench of 2 cells with the learned potential PET-MAD, 64 runs (164 atoms): 2,114 to 5,485 s each on 4 vCPUs (AMD EPYC, Intel Xeon).", "r²SCAN relaxation, 128 runs (164 atoms): 118 to 1,173 s each on 16 vCPUs (AMD EPYC, Intel Xeon).", "HSE06 single point, 4 runs (164 atoms): 602 to 1,145 s each on 16 vCPUs (Intel Xeon)."]}